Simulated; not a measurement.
{"formula": "LiNpVO6", "space_group": "P-1", "property": "band gap", "method": {"name": "HSE06, without phonons or spin–orbit coupling", "program": "dft", "known_error": "We have no test on such magnets, and in our tests on four magnetic dioxides of actinides HSE06 missed the measured gap by 0.3 eV on average."}, "notes": ["The least direct gap is taken within one spin.", "Spin–orbit coupling, which is left out, splits a partly filled f shell, and may change this gap markedly.", "Coordinates of k are in the reciprocal axes of the conventional cell.", "The remaining notes are on the crystal's structure and ground state.", "A partly filled 5f shell has several states in r²SCAN, and a calculation can end in one that is up to 0.1 eV per atom above the lowest, with another gap and another ranking of the magnetic orders.", "The ground state's moments on neptunium are the spins alone, without the orbital moments that spin–orbit coupling brings. The real moments on neptunium, and their order, may be quite different, or they may vanish.", "r²SCAN puts the filled 5f levels of neptunium too high and the empty ones too low, so the real gap may be much wider than r²SCAN's, as it was by 1.5 to 2 eV in our tests of three dioxides.", "r²SCAN can choose the wrong magnetic order, or give one to a crystal that really has none."], "caution": "The crystal's structure or ground state is in some doubt; see the notes after the results.", "structure": {"cell": {"a": 5.072, "b": 5.356, "c": 9.974, "alpha": 88.88, "beta": 83.09, "gamma": 75.42}, "sites": [["Li", "2i", 0.045, 0.5607, 0.2257], ["Np", "1a", 0, 0, 0], ["Np", "1h", 0.5, 0.5, 0.5], ["V", "2i", 0.4097, 0.9849, 0.2568], ["O", "2i", 0.1747, 0.1788, 0.1635], ["O", "2i", 0.1856, 0.5073, 0.6023], ["O", "2i", 0.2341, 0.7018, 0.0307], ["O", "2i", 0.2895, 0.735, 0.33], ["O", "2i", 0.2763, 0.1343, 0.8374], ["O", "2i", 0.4595, 0.1667, 0.3818]], "relaxed_in": "r²SCAN", "starting_structure": "a guess, made by putting other elements into another crystal's structure, and relaxing or resizing it with learned potentials"}, "values": {"band_gap_eV": 3.61, "gap_type": "indirect, but nearly direct", "valence_top_at": "zone-boundary point k = (0, 0.5, −0.5)", "conduction_bottom_at": "Γ", "least_direct_gap_eV": 3.63, "least_direct_gap_at": "Γ", "band_gap_with_spin_orbit_eV": null, "sizes_of_the_largest_moments_within_atomic_spheres_μB": {"Np": 0.81}}, "ground_state": {"method": "r²SCAN", "program": "dft", "energy_above_hull_meV_per_atom": 0, "band_gap_eV": 1.25, "band_gap_with_spin_orbit_eV": 0.95, "magnetic_order": "ferromagnetic", "kind_of_order_is_decided_in_this_method": false}, "notes_on_the_results": {"notes": ["Both edges belong to the majority spin.", "HSE06 with spin–orbit coupling isn't set up here for magnets. The change that the coupling makes in r²SCAN would leave a gap of 3.31 eV, but what it does to this partly filled shell there needn't hold in HSE06.", "The remaining notes are on the crystal's structure and ground state.", "The magnetic order is undecided, since the lowest states are too close to rank with confidence.", "The gap depends on the order: in r²SCAN and on the same k-points, another state, with opposed spins and no net moment, has a gap that is 0.08 eV wider."]}, "run_times": {"this_property": ["HSE06 single point with band energies, 2 runs (18 atoms, 32 k-points, bands at 6 k-points, spin-polarised): 5.7 to 7.2 min each on 16 vCPUs.", "PBEsol+U single point, with its SCF unconverged (18 atoms, 12 k-points, spin-polarised): 61 s on 4 vCPUs (Intel Xeon).", "PBEsol+U single point, 2 runs (18 atoms, 12 k-points, spin-polarised): 19 to 38 s each on 4 vCPUs (Intel Xeon).", "PBEsol+U search for the lowest filling of the orbitals (18 atoms, 12 k-points, spin-polarised, light settings): 2.2 min on 4 vCPUs (Intel Xeon).", "Together these used 3.7 vCPU-hours."]}}